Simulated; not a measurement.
{"formula": "Tb3Cu3Sb4", "space_group": "I-43d", "property": "point defect", "of": {"defect": "Tb on Cu's site"}, "method": {"name": "r²SCAN supercell at one k-point, searched from several starting structures in PBEsol, corrected for its size, and set against HSE06's band edges, with the 4f electrons of Tb held in the core, as many as Tb³⁺ has", "program": "VASP 6.6.1, with our DFT code for the band edges and the permittivity, and pydefect 0.10.1 for the correction", "known_error": "This sort of defect wasn't checked systematically, but donors' levels deeper than 0.1 eV were 0.4 eV from measured ones on average, and anion vacancies' 0.6 eV; any level at which the 4f shell of Tb gains or loses an electron is missing, and so is any charge that needs one; formation energies were 0.5 eV off for Schottky and Frenkel pairs, nearly all in halides, and a like calculation of neutral oxygen vacancies was 0.8 eV off."}, "notes": ["Charges from +2 to −2 were calculated, in a supercell of 60 atoms whose images lie 9.6 Å apart. There, at one mean-value k-point, away from Γ, VASP relaxed 22 defect structures with PBEsol, and then, with r²SCAN, the best at each charge that the defect held. A relaxation stops, often at its first step in the second functional, once it is predicted to gain under 4 meV more in the first or 8 meV in the second, and that gain is counted. One that runs out of steps may have up to 50 meV left. The size correction (after Kumagai and Oba) uses a static permittivity of 27, from our DFT code's perturbation theory with r²SCAN. That functional gives this crystal a direct gap of only 0.46 eV, so the permittivity is a rough one, from a coarse k-mesh that avoids the points of high symmetry.", "Only the nearest neighbours are listed, so longer bonds may be left out.", "The remaining notes are on the crystal's structure and ground state.", "Tb is calculated as trivalent, with its 4f electrons held in the core, so their moment and levels are left out. Its PAW file is pslibrary's, regenerated with an added f projector that was set by agreement with VASP.", "With spin–orbit coupling a gap in r²SCAN is usually too narrow, so it needn't be nearer the real one than the gap without.", "The ground state's values with spin–orbit coupling are our DFT code's without it, plus the changes that VASP finds in r²SCAN, since our DFT code can't add it with our PAW files that hold 4f electrons in the core."], "caution": "Some of these results are doubtful; see the notes after them.", "structure": {"cell": {"a": 9.564}, "sites": [["Tb", "12a", 0.375, 0, 0.25], ["Cu", "12b", 0.875, 0, 0.25], ["Sb", "16c", 0.0787, 0.0787, 0.0787]], "relaxed_in": "r²SCAN", "starting_structure": "a calculated one from the Materials Project"}, "values": {"host_band_gap_eV": 0.58, "stable_charges": [2, 1, 0], "further_charges_may_be_stable": true, "transition_levels": [{"charges": "+2/+1", "above_valence_band_eV": 0.5, "below_conduction_band_eV": 0.08}, {"charges": "+1/0", "above_valence_band_eV": null, "below_conduction_band_eV": null}], "formation_energy_with_fermi_level_at_valence_band_top_eV": {"+2": 5.09, "+1": 5.59, "0": null}, "formation_energy_with_fermi_level_in_mid_gap_eV": 5.67, "growth_for_these_energies": {"favours_the_defect": "most", "chemical_potentials_from_elements_at_0_K_eV": {"Tb": -2.7, "Cu": 0.0}, "in_equilibrium_with": ["elemental Cu", "solid TbSb from the Materials Project"]}, "opposite_growth": {"chemical_potentials_from_elements_at_0_K_eV": {"Tb": -2.79, "Cu": 0.0}, "in_equilibrium_with": ["elemental Cu", "solid TbCuSb₂ from the Materials Project"], "adds_to_formation_energy_eV": 0.1}, "unpaired_electrons_outside_4f_shells": {"+2": 0, "+1": 1}}, "ground_state": {"method": "r²SCAN", "program": "our DFT code", "energy_above_hull_meV_per_atom": 0, "magnetic_order_without_4f_moments": "none"}, "notes_on_the_results": {"notes": ["Aligned by the mean electrostatic potential, HSE06's valence-band top lies 0.16 eV below r²SCAN's, and its conduction-band bottom 0.01 eV above r²SCAN's, whose gap is 0.41 eV with the supercell's settings. These values leave out spin–orbit coupling, which narrows the ground state's gap by 0.10 eV. The 4f electrons of Tb are held in the core, so any band edge, level or trapping that they would bring is left out. Unless it is said below, a deep level stays put while those edges move, so its depth changes by that edge's shift.", "The level (+1/0) isn't given: a further electron may well be held like the one before it, but this method can't show how deeply. It isn't known whether the defect can turn negative.", "At a charge of +2, it has 4 Sb at 2.84 Å and 4 Tb at 3.19 to 3.23 Å, where Cu had 4 Sb at 2.65 Å and 4 Tb at 2.93 Å. At a charge of +1, with one unpaired electron and 52% of the atoms' spin on two Tb, it has 4 Sb at 2.81 to 2.90 Å and 4 Tb at 3.14 to 3.22 Å, where Cu had 4 Sb at 2.65 Å and 4 Tb at 2.93 Å.", "These further numbers aren't settled. By r²SCAN's own states, at +2, +1, 0, −1 and −2, (+1/0) lies 0.16 eV inside the conduction band. A carrier in a wide orbital is counted from its band edge there, and moves with it from r²SCAN to HSE06. The energy of so spread an electron depends on the cell. At its one k-point, the perfect crystal's lowest empty level lies 0.48 eV above the conduction-band bottom.", "These numbers aren't settled, and are only for information. With the Fermi level at the valence-band top, the formation energy came out at 6.16 eV or less at a charge of 0. A bound isn't a run's energy, but that of the next charge with a weakly bound carrier added.", "With the Fermi level at the valence-band top, the formation energy is 7.22 eV at a charge of −1 and 8.23 eV at −2. By these runs those charges are never stable, and in a larger cell the defect may not keep them.", "The remaining notes are on the crystal's structure and ground state.", "The ground state's band edges weren't searched for again with spin–orbit coupling, so its gap with that may be too wide.", "Without spin–orbit coupling, a narrow gap in r²SCAN of a compound of Sb, Te, Hg or Tl can be too wide as well as too narrow."]}, "run_times": {"this_property": ["Our DFT code, r²SCAN single point (20 atoms, 3×3×3 k-mesh): 27 s on 4 vCPUs (Intel Xeon).", "Our DFT code, HSE06 single point with band energies (20 atoms, 32 k-points, bands at 1 k-point): 5.8 min on 16 vCPUs (Intel Xeon).", "Our DFT code, r²SCAN single point with band energies (20 atoms, 4×4×4 k-mesh, bands at 4 k-points): 62 s on 4 vCPUs (Intel Xeon).", "Our DFT code, r²SCAN DFPT permittivity and Born charges with their ground state (20 atoms, 3×3×3 k-mesh): 4.4 min on 16 vCPUs (AMD EPYC).", "Our DFT code, r²SCAN DFPT Γ-point phonons with their ground state (20 atoms, 3×3×3 k-mesh): 13 min on 16 vCPUs (AMD EPYC).", "pydefect, finite-size charge corrections, 22 runs: 2 to 3 s each on 4 vCPUs (AMD EPYC), summing to 48 s.", "Its runs, timed or not, include those on the perfect crystal, and any on an element, but not those behind its hull of competing phases."]}}